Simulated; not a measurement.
{"formula": "KLi2AsS4", "space_group": "I-42m", "property": "Bader charges", "method": {"name": "r²SCAN, with Bader's analysis of the density", "program": "our DFT code", "known_error": "In our tests on over 100 crystals, our DFT code's and VASP's mean charges of an element differed by 0.01 e in the median, and by about 0.3 e at most, in perchlorates, where our DFT code's match a calculation with all the electrons."}, "notes": ["A Bader charge is not an oxidation state: in a salt it's usually smaller, and in an alloy it also counts how the atoms share the space.", "Our own script averages the atoms' charges, and gives any maximum of the density on a bond between two like atoms of a non-metal or metalloid to those atoms.", "The remaining notes are on the crystal's structure and ground state.", "The gap in r²SCAN is typically 20 to 30% too narrow, by our tests."], "values": {"mean_charges_e": {"K": 0.82, "Li": 0.9, "As": 1.23, "S": -0.96}, "mean_basin_volumes_Å3": {"K": 19.9, "Li": 4.1, "As": 14.0, "S": 34.3}}, "structure": {"cell": {"a": 6.59, "c": 8.262}, "sites": [["K", "2a", 0, 0, 0], ["Li", "4d", 0, 0.5, 0.25], ["As", "2b", 0, 0, 0.5], ["S", "8i", 0.1909, 0.1909, 0.3487]], "relaxed_in": "r²SCAN", "starting_structure": "a calculated one from the Alexandria database"}, "ground_state": {"method": "r²SCAN", "program": "our DFT code", "energy_above_hull_meV_per_atom": 0, "magnetic_order": "none"}, "run_times": {"this_property": ["Our DFT code, r²SCAN single point with Bader charges (8 atoms, 192 k-points): 13 s on 4 vCPUs (Intel Xeon)."]}}